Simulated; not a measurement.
{"formula": "As2Se3", "space_group": "C2/m", "property": "a dopant's or impurity's charge states, levels and formation energy", "of": {"defect": "interstitial Cl"}, "series": ["Guests between the atoms in As2Se3 (C2/m)", "Cl between the atoms in different crystals"], "results": {"r²SCAN+rVV10": {"method": {"name": "r²SCAN+rVV10 supercell at one k-point, searched from several starting structures in PBEsol, with more supplied afterwards, corrected for its size, and set against HSE06's band edges, with the energies of the states that are stable or nearly so from a larger supercell of 100 atoms at four k-points", "program": "VASP 6.6.1 for the supercells and the alignment of the band edges, and our DFT code for the host's permittivities, gap in HSE06 and competing phases, with our own scripts for the search, the relaxations and the size correction", "known_error": "As it's run here, against 10 measured levels of interstitials (all in Si or Ge), this method was 0.08 eV off on average, or 7% of the gap (18% at worst), where guessing mid-gap is 27% off. Any that it didn't find in the gap (2) count as at its edge. That passed our mark. For impurities of all sorts it missed our pass mark in Ge, since it lacked over a fifth of the levels and it often mistook the change from one guest to another: 29 levels were 24% of the gap off on average, and mostly too high. The tests of the method as it's run here weren't blind: the calculation, and our rules for which values count, were refined after results on those cases had been seen, though nothing was fitted to them. Formation energies were checked only for 8 interstitial 3d metals in Si, and were 0.43 eV (16%) from measured ones on average, and mostly too low.", "formation_energies": "They are VASP's, all lowered by 0.05 eV, which is our DFT code's difference from it on single points at a charge of +1, each with its own elements. That is because VASP's PAW files here are lighter."}, "values": {"host_band_gap_in_HSE06_eV": 1.06, "stable_charges": [3, 1, -1], "further_charges_may_be_stable": true, "transition_levels": [{"charges": "+3/+1", "above_valence_band_eV": 0.21, "below_conduction_band_eV": 0.85}, {"charges": "+1/-1", "above_valence_band_eV": 0.67, "below_conduction_band_eV": 0.39}], "formation_energy_with_fermi_level_at_valence_band_top_eV": {"+3": 0.87, "+1": 1.29, "-1": 2.64}, "formation_energy_with_fermi_level_in_mid_gap_eV": 1.83, "growth_for_these_energies": {"favours_the_defect": "most", "chemical_potentials_from_elements_at_0_K_eV": {"Cl": -1.2}, "in_equilibrium_with": ["Cl₂ gas at 1000 K and 1 bar"]}}, "bader_charges": {"method": "Bader's partition of r²SCAN+rVV10's density in our DFT code, on VASP's structures and spins, in units of e. They are usually much smaller than formal charges.", "by_the_cell's_charge": {"+3": {"guest": -0.52, "nearest_neighbours": [{"element": "As", "count": 1, "mean_charge": 0.85, "in_the_perfect_crystal": 0.66}]}, "+1": {"guest": -0.5, "nearest_neighbours": [{"element": "As", "count": 2, "mean_charge": 0.72, "in_the_perfect_crystal": 0.66}, {"element": "Se", "count": 1, "mean_charge": -0.13, "in_the_perfect_crystal": -0.4}]}, "−1": {"guest": -0.61, "nearest_neighbours": [{"element": "Se", "count": 4, "mean_charge": -0.28, "in_the_perfect_crystal": -0.39}]}}}, "second_code": {"method": "Our DFT code repeated the stable states in r²SCAN+rVV10 as single points on VASP's structures and spins, with its own PAW files and its own energies of the elements. It then searched each for a lower electronic state, with the spin free and the atoms held. The structures, the band edges, any change in a larger supercell and any hydrogen-like estimate are taken from the first calculation, so those aren't checked.", "levels_above_valence_band": {"(+3/+1)": {"VASP_eV": 0.21, "dft_eV": 0.22, "difference_as_percent_of_the_gap": 0.6}, "(+1/−1)": {"VASP_eV": 0.67, "dft_eV": 0.68, "difference_as_percent_of_the_gap": 0.7}}, "formation_energy_from_the_elements_in_mid_gap": {"VASP_eV": 0.67, "dft_eV": 0.62, "difference_as_percent": -7.0}, "search_by_charge": {"+3": "It found no state more than 0.05 eV lower.", "+1": "It found no state more than 0.05 eV lower.", "−1": "It found no state more than 0.05 eV lower."}}}, "HSE06": {"method": {"name": "HSE06 supercell at one k-point, with the atoms relaxed from where r²SCAN+rVV10 left them after a search in PBEsol, and from the structures that were supplied afterwards, and corrected for its size, with r²SCAN+rVV10's changes of energy in a larger supercell of 100 atoms at four k-points", "program": "Our DFT code, after the semilocal runs in VASP 6.6.1, with our own scripts for the search, the relaxations and the size correction", "known_error": "As it's run here, against 9 measured levels of interstitials (all in Si or Ge), this method was 0.13 eV off on average, or 12% of the gap (28% at worst), where guessing mid-gap is 26% off. Any that it didn't find in the gap (2) count as at its edge. That missed our pass mark, since it lacked over a fifth of the levels. It gave no value for 1 more. For impurities of all sorts it missed our pass mark in Ge, since it lacked over a fifth of the levels and it often mistook the change from one guest to another: 30 levels were 24% of the gap off on average, and mostly too high. The tests of the method as it's run here weren't blind: the calculation, and our rules for which values count, were refined after results on those cases had been seen, though nothing was fitted to them."}, "values": {"host_band_gap_eV": 1.02, "stable_charges": [3, 1, -1], "further_charges_may_be_stable": true, "transition_levels": [{"charges": "+3/+1", "above_valence_band_eV": 0.26, "below_conduction_band_eV": 0.76}, {"charges": "+1/-1", "above_valence_band_eV": 0.84, "below_conduction_band_eV": 0.18}]}}, "DD-RSH-CAM": {"method": {"name": "DD-RSH-CAM supercell at one k-point, with the atoms relaxed from where r²SCAN+rVV10 left them after a search in PBEsol, and from the structures that were supplied afterwards, and corrected for its size, with r²SCAN+rVV10's changes of energy in a larger supercell of 100 atoms at four k-points", "program": "Our DFT code, after the semilocal runs in VASP 6.6.1, with our own scripts for the search, the relaxations and the size correction", "known_error": "As it's run here, against 9 measured levels of interstitials (all in Si or Ge), this method was 0.23 eV off on average, or 20% of the gap (54% at worst), and mostly too high, where guessing mid-gap is 26% off. Any that it didn't find in the gap (2) count as at its edge. That missed our pass mark, since it lacked over a fifth of the levels. It gave no value for 1 more. For impurities of all sorts it missed our pass mark in Ge, since it lacked over a fifth of the levels and it often mistook the change from one guest to another: 30 levels were 23% of the gap off on average, and mostly too high. The tests of the method as it's run here weren't blind: the calculation, and our rules for which values count, were refined after results on those cases had been seen, though nothing was fitted to them."}, "values": {"host_band_gap_eV": 0.94, "stable_charges": [3, 1, -1], "further_charges_may_be_stable": true, "transition_levels": [{"charges": "+3/+1", "above_valence_band_eV": 0.22, "below_conduction_band_eV": 0.72}, {"charges": "+1/-1", "above_valence_band_eV": 0.71, "below_conduction_band_eV": 0.22}]}}}, "agreement": "The functionals r²SCAN+rVV10, HSE06 and DD-RSH-CAM agree that this defect can turn positive (a donor level) or negative (an acceptor level), and that it is stable at a charge of +3, +1 and −1. A level counts here however deep it is, and needn't dope the crystal. Further charges may be stable in each. Of the levels that can be compared, (+1/−1) differs most: r²SCAN+rVV10, HSE06 and DD-RSH-CAM put it 63%, 82% and 76% of the way up their gaps, and differ by 19% of the gap. These results aren't independent: they share the structures that were supplied, the hybrids otherwise start from r²SCAN+rVV10's structures and spins, or from each other's, and try no other charge, and r²SCAN+rVV10 takes HSE06's band edges.", "formation_energy_from_the_elements_in_mid_gap": {"about": "The guest comes from its element at 0 K, and any atom that it replaces returns to its own, so no compound limits their chemical potentials. The Fermi level is in the middle of HSE06's gap, and each method has its own lowest charge there. The elements have r²SCAN's structures and magnetic orders in each method, but for weak moments and moves worth under 0.05 eV, and any change that r²SCAN found in a larger supercell is added in each, unless the notes on HSE06 say otherwise. Unless it's noted otherwise, the r²SCAN and rev-vdW-DF2 values are VASP's, shifted by our DFT code's difference from it on single points in r²SCAN. The HSE06 value comes from the same code and supercells as its levels, with no dispersion forces. The rev-vdW-DF2 value comes from single points in VASP on r²SCAN's structures and spins, at each charge within 0.5 eV of the lowest in r²SCAN. HSE06's and rev-vdW-DF2's formation energies haven't been checked against measurements.", "r²SCAN+rVV10": {"program": "VASP, shifted towards our DFT code", "charge": 1, "energy_eV": 0.62}, "HSE06": {"program": "our DFT code", "charge": 1, "energy_eV": 0.79, "by_charge_with_fermi_level_at_valence_band_top_eV": {"+3": -0.24, "+1": 0.28, "−1": 1.95}}, "rev-vdW-DF2": {"program": "VASP, shifted towards our DFT code", "charge": 1, "energy_eV": 0.56}, "agreement": {"on_the_sign": "they agree", "spread_eV": 0.23, "spread_as_percent_of_the_mean_size": 35}}, "explaining_quantities": {"about": "These are for the first supercell, and the charges that came out stable, except those whose energy is only an estimate. Each functional relaxes from the last one's structure, and stops once it's predicted to gain under 8 meV more (16 in r²SCAN, after its first step), so distances may be a few hundredths of an Å off its own minimum, or still the last one's. One k-point can split bonds that should be equal, by as much as 6% for a soft centre in a narrow gap, and so a splitting of that size doesn't show a real distortion. A guest's move off its site may be false too. Orbitals are Kohn–Sham ones at the supercell's one k-point, which misses the band edges, and count from that functional's own valence-band top with no correction for the cell's charge, so they aren't transition levels. The nearest atoms needn't all be bonded.", "host_band_edges_on_r²SCAN+rVV10's_structure_with_the_mean_potentials_aligned": {"r²SCAN+rVV10": {"valence_band_top_eV": 0.0, "conduction_band_bottom_eV": 0.74}, "HSE06": {"valence_band_top_eV": -0.15, "conduction_band_bottom_eV": 0.91}}, "host_static_permittivity_in_r²SCAN_principal_values": [13.2, 77.5, 100.7], "r²SCAN+rVV10": {"moments_and_shares": "within VASP's atomic spheres", "by_charge": {"+3": {"nearest_atoms_Å": {"As": [2.33, 3.19, 3.19], "Se": [2.94]}, "largest_move_of_a_host_atom_Å": 2.41, "the_cell's_moment_μB": 0, "highest_filled_orbital": {"eV": -0.1, "percent_on_the_guest": 1}, "lowest_empty_orbital": {"eV": 0.84, "percent_on_the_guest": 0}}, "+1": {"nearest_atoms_Å": {"As": [2.41, 2.89, 2.96], "Se": [2.81]}, "largest_move_of_a_host_atom_Å": 2.5, "the_cell's_moment_μB": 0, "highest_filled_orbital": {"eV": -0.14, "percent_on_the_guest": 1}, "lowest_empty_orbital": {"eV": 1.08, "percent_on_the_guest": 0}}, "-1": {"nearest_atoms_Å": {"Se": [2.75, 2.88, 3.28, 3.29, 3.43, 3.44], "As": [3.38, 3.39]}, "largest_move_of_a_host_atom_Å": 1.8, "the_cell's_moment_μB": 0, "highest_filled_orbital": {"eV": -0.1, "percent_on_the_guest": 2}, "lowest_empty_orbital": {"eV": 1.02, "percent_on_the_guest": 1}}}}, "HSE06": {"moments_and_shares": "Hirshfeld's and Voronoi's, in our DFT code", "by_charge": {"+3": {"nearest_atoms_Å": {"As": [2.28, 3.16, 3.25], "Se": [2.99]}, "largest_move_of_a_host_atom_Å": 2.45, "the_cell's_moment_μB": 0, "highest_filled_orbital": {"eV": -0.12, "percent_on_the_guest": 1}, "lowest_empty_orbital": {"eV": 1.39, "percent_on_the_guest": 1}}, "+1": {"nearest_atoms_Å": {"As": [2.37, 2.91, 3.0], "Se": [2.82]}, "largest_move_of_a_host_atom_Å": 2.52, "the_cell's_moment_μB": 0, "highest_filled_orbital": {"eV": -0.16, "percent_on_the_guest": 1}, "lowest_empty_orbital": {"eV": 1.43, "percent_on_the_guest": 0}}, "-1": {"nearest_atoms_Å": {"Se": [2.75, 2.9, 3.31, 3.32], "As": [3.35, 3.36]}, "largest_move_of_a_host_atom_Å": 1.8, "the_cell's_moment_μB": 0, "highest_filled_orbital": {"eV": -0.12, "percent_on_the_guest": 1}, "lowest_empty_orbital": {"eV": 1.38, "percent_on_the_guest": 0}}}}, "DD-RSH-CAM": {"moments_and_shares": "Hirshfeld's and Voronoi's, in our DFT code", "by_charge": {"+3": {"nearest_atoms_Å": {"As": [2.3, 3.17, 3.2], "Se": [2.95]}, "largest_move_of_a_host_atom_Å": 2.41, "the_cell's_moment_μB": 0, "highest_filled_orbital": {"eV": -0.1, "percent_on_the_guest": 1}, "lowest_empty_orbital": {"eV": 1.18, "percent_on_the_guest": 1}}, "+1": {"nearest_atoms_Å": {"As": [2.39, 2.87, 2.94], "Se": [2.82]}, "largest_move_of_a_host_atom_Å": 2.53, "the_cell's_moment_μB": 0, "highest_filled_orbital": {"eV": -0.17, "percent_on_the_guest": 1}, "lowest_empty_orbital": {"eV": 1.34, "percent_on_the_guest": 0}}, "-1": {"nearest_atoms_Å": {"Se": [2.74, 2.88, 3.3, 3.31], "As": [3.36, 3.37]}, "largest_move_of_a_host_atom_Å": 1.79, "the_cell's_moment_μB": 0, "highest_filled_orbital": {"eV": -0.12, "percent_on_the_guest": 1}, "lowest_empty_orbital": {"eV": 1.28, "percent_on_the_guest": 0}}}}}, "structure": {"host": {"relaxed_in": "r²SCAN+rVV10", "relaxed_by": "our DFT code", "cell": {"a": 13.681, "b": 3.733, "c": 9.505, "beta": 94.74}, "sites": [["As", "4i", 0.1153, 0, 0.4327], ["As", "4i", 0.2954, 0, 0.8623], ["Se", "4i", 0.131, 0, 0.966], ["Se", "4i", 0.2728, 0, 0.3345], ["Se", "4i", 0.4666, 0, 0.7111]], "starting_structure": "a measured one from the Crystallography Open Database"}, "defect_in_r²SCAN+rVV10": {"supercell_vectors_Å": [[-0.808, 0.0, 9.471], [6.841, -9.333, 0.016], [6.841, 9.333, 0.016]], "the_16_nearest_atoms_from_the_guest_by_charge_Å": {"+3": [["As", 2.25, -0.08, -0.6], ["Se", -1.74, -1.06, 2.12], ["As", 0.77, -2.18, 2.19], ["As", 0.78, 1.9, 2.45], ["Se", -2.18, 1.81, -1.84], ["Se", 1.51, 1.86, -2.39], ["Se", 1.59, -1.97, -2.31], ["Se", -2.34, -1.93, -1.79], ["Se", -0.2, 3.61, 0.7], ["Se", 3.04, 1.86, 1.22], ["Se", 3.0, -1.87, 1.3], ["Se", -0.05, -3.76, 0.49], ["Se", -3.81, -0.17, 1.16], ["As", 0.42, 0.22, -4.03], ["As", 2.17, 3.69, -0.23], ["Se", 1.62, -0.05, 4.2]], "+1": [["As", -0.99, 1.61, -1.49], ["Se", 1.6, -1.84, 1.39], ["As", -2.64, -0.32, 1.12], ["As", -1.05, -2.35, -1.46], ["Se", -0.01, 3.43, 0.26], ["Se", 1.49, 1.57, -2.81], ["Se", -1.66, -0.34, -3.26], ["Se", -3.32, 1.56, -0.36], ["Se", -1.54, 1.53, 3.07], ["Se", 3.74, -0.28, -0.61], ["Se", 1.52, -2.24, -2.67], ["Se", 2.07, 1.48, 2.86], ["Se", -3.37, -2.23, -0.41], ["As", 0.59, -0.35, -4.09], ["Se", -0.05, -4.14, 0.21], ["Se", -1.66, -2.26, 3.13]], "-1": [["Se", 2.71, 0.01, -0.52], ["Se", -2.81, 0.01, 0.61], ["Se", -0.78, -1.84, -2.6], ["Se", -0.78, 1.84, -2.61], ["As", 2.47, -1.92, 1.26], ["As", 2.48, 1.94, 1.26], ["Se", -0.2, -1.86, 2.88], ["Se", -0.2, 1.86, 2.88], ["Se", 1.33, -3.58, -0.21], ["Se", 1.33, 3.59, -0.21], ["As", -3.31, -1.83, -1.2], ["As", -3.31, 1.84, -1.2], ["As", 0.63, 0.0, 4.24], ["As", -1.73, 0.0, -3.95], ["Se", -2.46, -3.61, 0.37], ["Se", -2.45, 3.62, 0.37]]}}}, "notes": {"on all the methods": ["Charges from +3 to −1 were calculated, in a supercell of 50 atoms whose images lie 9.5 Å apart. There, at one mean-value k-point, away from Γ, VASP relaxed 51 defect structures with PBEsol, and then, with r²SCAN+rVV10, the best at each charge that the defect held. A relaxation stops, often at its first step in the second functional, once it is predicted to gain under 4 meV more in the first or 8 meV in the second (16 after its first step), and that gain is counted. One that runs out of steps may have up to 50 meV left. The size correction (after Kumagai and Oba) uses a static permittivity of 13 to 101 by axis. Of the structures in PBEsol, 24 began from random places, at charges of +1 and −1, and four of these came to no usable end. Where PBEsol left other forms near the best there, the lowest few were relaxed in r²SCAN+rVV10 too. Last, three in PBEsol began from the best structure of a nearby charge. That stage found no clearly lower state that is counted. Since the first supercell's size can decide between close structures, four more of them, at charges of +1 and −1, were relaxed in r²SCAN+rVV10 in a larger one too. No clearly lower state came of that. After all that, three more structures were supplied, since other runs of ours suggested a lower state or a further stable charge. At +3, +2 and +1 there were three that we had reached by relaxations, at this charge or others, from a starting structure with the guest in a host atom's place and that atom beside it. Each was relaxed in r²SCAN+rVV10 in the first supercell and, if it was sound there, in the larger one, which decides. That lowered r²SCAN+rVV10's own state by 0.26 eV at +1. At +3 it gave the only state that the defect holds by itself in r²SCAN+rVV10. At +2 it came to no usable end in r²SCAN+rVV10. This study's search in PBEsol hadn't reached +3 and +2. Each form that we had reached so was also tried in PBEsol at any nearby charge where it seemed promising, and only the best were supplied.", "But for what was supplied, only its likeliest places and some random ones were calculated, so a lower one may have been missed.", "A guest that takes a host atom's site, and leaves that atom between the others, can count as this defect too, but the search often misses such forms. The values aren't compared with those of the two as separate defects, which may cost less.", "At a charge of +3 and +1 it has in effect taken one Se's site in the first supercell, so the atom without a site is the host's.", "At a charge of 0 and −1 the larger supercell changed the energy by far more than is usual, so the two cells may have relaxed to different structures, and the energies and levels there are less sure.", "Only the nearest neighbours are listed, so longer bonds may be left out.", "Every value leaves out spin–orbit coupling, which in r²SCAN+rVV10 hardly changes the host's gap.", "The host was relaxed with its symmetry kept. On a coarser k-mesh that both codes took, VASP's gap with the supercell's PAW files differs from our DFT code's in HSE06 by −0.013 eV (−1.2%), and in DD-RSH-CAM by +0.009 eV (+0.9%).", "DD-RSH-CAM's share of exact exchange comes from the electronic permittivity in r²SCAN, and wasn't made self-consistent. Fitted to the screening in the random-phase approximation on r²SCAN's bands, its inverse range is 1.22 Å⁻¹.", "The search can still miss a lower structure. In 91 settled defects of a random sample, twelve further random starting structures at each charge that they held lowered the least energy at some Fermi level by over 0.1 eV in 11, in r²SCAN's first supercell. The median of those falls was 0.4 eV (17% of the gap), and the largest 1.9 eV. Counting unstable charges too, 27 of 424 states fell by over 0.1 eV. This record's values include no such further random structures.", "To scale any error here, 0.1 eV is 9.4% of this crystal's gap in HSE06. The tests and other runs of ours that the methods' notes cite mostly used earlier builds of the programs."], "on r²SCAN+rVV10": ["Aligned by the mean electrostatic potential, HSE06's valence-band top lies 0.15 eV below r²SCAN+rVV10's, and its conduction-band bottom 0.17 eV above r²SCAN+rVV10's, whose gap is 0.74 eV with the supercell's settings. Unless it is said below, a deep level stays put while those edges move, so its depth changes by that edge's shift.", "With r²SCAN+rVV10, VASP also relaxed the states that are stable or nearly so in a larger supercell, of 100 atoms whose images lie 13.7 Å apart, and corrected them likewise. That changed their energies by +0.49 eV at +3, +0.40 eV at +1, +0.50 eV at 0 and +0.56 eV at −1. In that cell they and the perfect crystal were last relaxed with four k-points in place of one, which by itself changed their energies by up to 0.04 eV, except that a state with a trapped or a widely spread carrier kept one, and takes that change from a state without it. The results include those changes, while the structures are the first cell's. Any other charge takes the change of the nearest one that was repeated. Counting from the valence-band top, the first cell alone gave (+3/+1) at 0.26 eV; (+1/−1) at 0.59 eV. A still larger cell might move the formation energy by up to as much again, either way.", "The level (+3/+1) takes more than one electron at once, and there the charge +2 lies at most 0.21 eV higher (which is what a free hole adds to the charge of +1), so the size of any negative U isn't known. The level (+1/−1) takes more than one electron at once (negative U), and there the charge 0 lies 0.39 eV higher by a hydrogen-like estimate.", "At a charge of −1, it has 4 Se at 2.75 to 3.29 Å, and one As atom has moved 1.8 Å away from it. At a charge of +1, it has 2 As at 2.41 to 2.89 Å and 1 Se at 2.81 Å, and one Se atom has moved 2.5 Å away from it, and two Se have formed a bond of 2.28 Å. At a charge of +3, it has 1 As at 2.33 Å, and one Se atom has moved 2.4 Å away from it, and two Se have formed a bond of 2.36 Å.", "From its element at 0 K, whatever else that would form, it costs 1.20 eV less.", "At a charge of 0 and −1 at least one starting structure didn't settle, or moved atoms too far out for this cell, and is left out. That near the valence-band top, and at so high a charge, (+3/+1) may not lie in the gap at all, given the error of the correction for the cell's size. The study stops at a charge of +3, though the defect may have more electrons to lose. So a level may be missing, and the formation energy too high where the Fermi level is low.", "Cl₂ is taken as no richer than at 1000 K and 1 bar, and all else is at 0 K.", "The supercell's shape and volume were held, and the strain around this Cl reaches its images, so the formation energies may be too high or too low.", "The chemical potentials rest on energies at 0 K in r²SCAN+rVV10, by our DFT code, of the elements, the host and any competing phases, each relaxed within its symmetry and searched for lower magnetic states in small cells. Those phases were picked from lists of known and predicted crystals by earlier calculations and learned potentials' estimates, so one may have been missed. Unmeasured cells that seem to be only the host with a little of the guest weren't counted."], "on HSE06": ["Our DFT code then relaxed the perfect cell and six of the defect's structures in HSE06, on the same lattice but without dispersion forces. The perfect cell's atoms moved by up to 0.03 Å, which gained 0.09 eV, and the defect's structures were given the same moves beforehand. The valence-band top and the gap of 1.02 eV are HSE06's by our DFT code for the crystal's own cell, whose atoms were relaxed likewise, but on a k-mesh and with its symmetry kept. That narrowed the gap by 0.04 eV.", "At each structure's end our DFT code searched for a lower electronic state, with the net spin free. The atoms were held in that search, so it can miss a state that is lower only once they have moved. For the states that count it found none more than 0.03 eV lower.", "Last, this hybrid relaxed the defect straight from each supplied structure. At +3, +2 and +1 that gave the state that counts, whose gain on relaxing is from there.", "With r²SCAN+rVV10, VASP also relaxed the states that are stable or nearly so in a larger supercell, of 100 atoms whose images lie 13.7 Å apart, and corrected them likewise. That changed their energies by +0.49 eV at +3, +0.40 eV at +1, +0.50 eV at 0 and +0.56 eV at −1. In that cell they and the perfect crystal were last relaxed with four k-points in place of one, which by itself changed their energies by up to 0.04 eV, except that a state with a trapped or a widely spread carrier kept one, and takes that change from a state without it. HSE06 wasn't run in that cell, and its energies at those charges are given the same changes. Any other charge takes the change of the nearest one that was repeated. But the hybrid's state takes +0.45 eV at +2 instead, which is r²SCAN+rVV10's change for another of its structures or spins.", "As the Fermi level rises through the gap, the defect's charge goes from +3 to +1, then −1. (+3/+1) lies 0.26 eV above the valence-band top and 0.76 eV below the conduction-band bottom. It takes more than one electron at once (negative U), and there the charge +2 lies 0.21 eV higher. (+1/−1) lies 0.84 eV above the valence-band top and 0.18 eV below the conduction-band bottom. It takes more than one electron at once (negative U), and there the charge 0 lies 0.18 eV higher by a hydrogen-like estimate.", "Counting from the valence-band top, the study from r²SCAN+rVV10's energies, in HSE06's gap of 1.06 eV on r²SCAN's structure, has (+3/+1) at 0.21 eV; (+1/−1) at 0.67 eV.", "At a charge of −1, it has 4 Se at 2.75 to 3.32 Å and 1 As at 3.35 Å, and one As atom has moved 1.8 Å away from it. At a charge of +1, it has 1 As at 2.37 Å and 1 Se at 2.82 Å, and one Se atom has moved 2.5 Å away from it, and two Se have formed a bond of 2.29 Å. At a charge of +3, it has 1 As at 2.28 Å, and one Se atom has moved 2.5 Å away from it, and two Se have formed a bond of 2.35 Å.", "The defect's own relaxation in HSE06 gained 0.11 eV at +3, 0.16 eV at +2, 0.13 eV at +1, 0.09 eV at 0 and 0.05 eV at −1.", "At a charge of 0 and −1 at least one starting structure didn't settle, or moved atoms too far out for this cell, and is left out. That near the valence-band top, and at so high a charge, (+3/+1) may not lie in the gap at all, given the error of the correction for the cell's size. The study stops at a charge of +3, though the defect may have more electrons to lose. So a level may be missing where the Fermi level is low."], "on DD-RSH-CAM": ["Our DFT code then relaxed the perfect cell and six of the defect's structures in DD-RSH-CAM, on the same lattice but without dispersion forces. The perfect cell's atoms moved by up to 0.02 Å, which gained 0.05 eV, and the defect's structures were given the same moves beforehand. The valence-band top and the gap of 0.94 eV are DD-RSH-CAM's by our DFT code for the crystal's own cell, whose atoms were relaxed likewise, but on a k-mesh and with its symmetry kept. That narrowed the gap by 0.02 eV. DD-RSH-CAM's share of exact exchange falls from 100% at short range to 6% at long range, which is the inverse of the crystal's electronic permittivity, and is half way between at 0.4 Å.", "At each structure's end our DFT code searched for a lower electronic state, with the net spin free. The atoms were held in that search, so it can miss a state that is lower only once they have moved. For the states that count it found none more than 0.03 eV lower.", "Last, this hybrid relaxed the defect straight from each supplied structure. At +3, +2 and +1 that gave the state that counts, whose gain on relaxing is from there.", "With r²SCAN+rVV10, VASP also relaxed the states that are stable or nearly so in a larger supercell, of 100 atoms whose images lie 13.7 Å apart, and corrected them likewise. That changed their energies by +0.49 eV at +3, +0.40 eV at +1, +0.50 eV at 0 and +0.56 eV at −1. In that cell they and the perfect crystal were last relaxed with four k-points in place of one, which by itself changed their energies by up to 0.04 eV, except that a state with a trapped or a widely spread carrier kept one, and takes that change from a state without it. DD-RSH-CAM wasn't run in that cell, and its energies at those charges are given the same changes. Any other charge takes the change of the nearest one that was repeated. But the hybrid's state takes +0.45 eV at +2 instead, which is r²SCAN+rVV10's change for another of its structures or spins.", "As the Fermi level rises through the gap, the defect's charge goes from +3 to +1, then −1. (+3/+1) lies 0.22 eV above the valence-band top and 0.72 eV below the conduction-band bottom. It takes more than one electron at once (negative U), and there the charge +2 lies 0.25 eV higher. (+1/−1) lies 0.71 eV above the valence-band top and 0.22 eV below the conduction-band bottom. It takes more than one electron at once (negative U), and there the charge 0 lies 0.22 eV higher by a hydrogen-like estimate.", "Counting from the valence-band top, the study from r²SCAN+rVV10's energies, in HSE06's gap of 1.1 eV, has (+3/+1) at 0.21 eV; (+1/−1) at 0.67 eV. That puts (+3/+1) 0.85 eV and (+1/−1) 0.39 eV below HSE06's conduction-band bottom.", "At a charge of −1, it has 4 Se at 2.74 to 3.31 Å, and one As atom has moved 1.8 Å away from it. At a charge of +1, it has 2 As at 2.39 to 2.87 Å and 1 Se at 2.82 Å, and one Se atom has moved 2.5 Å away from it, and two Se have formed a bond of 2.28 Å. At a charge of +3, it has 1 As at 2.30 Å, and one Se atom has moved 2.4 Å away from it, and two Se have formed a bond of 2.35 Å.", "The defect's own relaxation in DD-RSH-CAM gained 0.04 eV at +3, 0.02 eV at +2, 0.04 eV at +1, 0.03 eV at 0 and 0.03 eV at −1.", "At a charge of 0 and −1 at least one starting structure didn't settle, or moved atoms too far out for this cell, and is left out. That near the valence-band top, and at so high a charge, (+3/+1) may not lie in the gap at all, given the error of the correction for the cell's size. The study stops at a charge of +3, though the defect may have more electrons to lose. So a level may be missing where the Fermi level is low."]}, "run_times": ["HSE06 single point, with a search for lower states, in our DFT code (50 atoms): 370 s on 8 vCPUs (Intel Xeon).", "HSE06 relaxation, with a search for lower states, in our DFT code, 4 runs (50 to 51 atoms): 596 to 2,801 s each on 8 vCPUs (Intel Xeon).", "HSE06 band edges of the host in our DFT code, 2 runs (10 atoms): 39 to 59 s each on 16 vCPUs (AMD EPYC).", "HSE06 relaxation of the host's own cell in our DFT code (10 atoms): 69 s on 8 vCPUs (AMD EPYC).", "DD-RSH-CAM single point, with a search for lower states, in our DFT code (50 atoms): 343 s on 8 vCPUs (AMD EPYC).", "DD-RSH-CAM relaxation, with a search for lower states, in our DFT code, 4 runs (50 to 51 atoms): 354 to 1,539 s each on 8 vCPUs (AMD EPYC, Intel Xeon).", "DD-RSH-CAM band edges of the host in our DFT code, 2 runs (10 atoms): 50 to 63 s each on 16 vCPUs (AMD EPYC).", "DD-RSH-CAM relaxation of the host's own cell in our DFT code (10 atoms): 66 s on 8 vCPUs (AMD EPYC).", "HSE06 relaxation, with a search for lower states, in our DFT code, 4 runs (50 to 51 atoms): 18 to 33 s each on one H100.", "DD-RSH-CAM relaxation, with a search for lower states, in our DFT code, 3 runs (51 atoms): 21 to 25 s each on one H100.", "HSE06 single point of a reference in our DFT code (2 atoms): 5 s on 8 vCPUs (AMD EPYC).", "r²SCAN+rVV10 single point, with a search for lower states, in our DFT code, 4 runs (50 to 51 atoms): 43 to 94 s each on 8 vCPUs (AMD EPYC, AMD EPYC 9755, Intel Xeon).", "r²SCAN+rVV10 single point of a reference in our DFT code (2 atoms): 4 s on 8 vCPUs (AMD EPYC)."]}